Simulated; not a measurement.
{"step": "AlH3(N(CH3)3)* → AlH3* + N(CH3)3*", "covered_by": "Rh*, 16 in the cell, or 15.8 a nm²", "face": "RhAl(110)", "about": "Part of a network of reactions for the thermal atomic layer deposition of RhAl on itself. The slab was cut from the crystal at rev-vdW-DF2's lattice (a = 2.990 Å), and is 6.4 Å thick, with its lowest 50% of atoms held and Al and Rh outermost. In rev-vdW-DF2 it had the lowest surface energy of 8 endings of 5 low-index faces that aren't polar, each in its smallest cell, at chemical potentials midway between those of the film's equilibria with its two neighbouring solids. In rev-vdW-DF2's tests of this slab with Cl, CO and an adatom, a finer k-mesh than the energies' moved an energy of adsorption by up to 0.04 eV (2.3%), a wider cell (where the site was the same) by 0.009 eV (0.5%), and more held layers by 0.06 eV (3.7%), where the percentages are of those energies' mean size.", "method": "Plane-wave PAW DFT in our DFT code. rev-vdW-DF2 made the structures and vibrations, from starts that learned potentials proposed, and r²SCAN+rVV10, optB88-vdW and RPBE are single points on those structures. optB88-vdW is close kin to rev-vdW-DF2, so their agreement shows little. RPBE has no dispersion, so it binds large fragments too weakly, to the slab and to each other. A star marks what is adsorbed. Energies are electronic, with no zero-point energy unless they say so. PET-MAD ran with D3 dispersion. The slab is Al32Rh32, with its lowest 32 atoms held, in a cell of 1.01 nm² by 27.5 Å, with a dipole correction. Its k-mesh is 2×2 shifted for structures and 3×3 for energies, which are extrapolated from a Gaussian smearing of 0.2 eV. Each energy had a search for lower electronic states. rev-vdW-DF2's also tested for a magnet, and the other methods have spin only where it found one. In a bond or a structure the slab's atoms are marked (s) and the layer's (l), and z is from the slab's highest atom under the layer alone. Atoms count as bonded within 1.22 times the sum of their covalent radii plus 0.1 Å, and hollows of different stacking aren't told apart. Wavenumbers are with the slab held still, so by the reduced mass the stretch of a bond to one of its atoms is too low, by up to about half where that atom is much the lighter. The layer is held still too, so the stretch of a heavy atom's bond to one of its light atoms can be several times too low. The layer serves as the surface. Its atoms stay near their places in the lowest arrangement found in which all touch the slab, and none of the slab's moves by over about 1.8 Å. Each energy is taken against that layer alone. Whatever the equation names is added to the whole layer. Whether such a layer would form, or last at a process's temperature, isn't tested here. Each reactant and product is at its lowest found, in a cell of its own with the whole layer. But AlH3(N(CH3)3)* was sought by landing the free molecule, so a lower form may lie behind a barrier. A path may pass through such a form, and the values still count from the given one.", "the_layer_alone_in_rev-vdW-DF2": {"copies_by_their_bonds": {"Rh to 1 Al and 2 Rh": 6, "Rh to 2 Al and 1 Rh": 6, "Rh to 2 Al and 2 Rh": 4}, "contacts_of_bonding_length_between_copies": {"Rh–Rh": 44}}, "search": "The learned potential PET-MAD began 18 scans and 40 guesses with the bonds half made, and refined the lowest. Another search began from a low pose of AlH3(N(CH3)3)* that DFT had relaxed. DFT tried only the lowest few paths, and a lower one may exist. Moves between sites are taken to be faster than the step.", "known_errors": ["Against 15 barriers of small molecules on Ru, Rh, Ir and NiAl, derived from measurements (three are those of functionals that match molecular beams, one of them RPBE), the mean absolute error was 0.41 eV (46% of the mean size) in rev-vdW-DF2, 0.50 (55%) in r²SCAN+rVV10, 0.35 (39%) in optB88-vdW and 0.16 (18%) in RPBE. On average rev-vdW-DF2 put the 7 from the gas 0.56 eV (77%) too low, the 5 splittings on the surface 0.29 eV (31%) too low and the 3 recombinations 0.28 eV (22%) too high. In rev-vdW-DF2, 29 differences between them of over 0.2 eV (0.87 on average) were 58% off, and 86% had the right sign. So rev-vdW-DF2 missed our pass mark (0.2 eV and 25%, with differences under 50% off and 85% right in sign). RPBE met it. Trends between faces are barely tested. No measured case had a halogen, a precursor or a large ligand, or was on Mo or a silicide.", "In all 26 whole reactions that were checked against tabulated enthalpies (of metal halides, carbonyls and RuO₄), all four methods put the way from the gaseous precursor to the film too far uphill, by a mean 1.6 to 1.9 eV a molecule (47% to 57% of the mean size). Their spread doesn't show this error, and how it's shared among the steps is unknown.", "That check is of clean faces. Among spectators only two values were checked, water's binding among O on Ru and CO's barrier to burning among O on Rh (with 0.44 of a layer, against the measured 0.5), and the mean absolute error was 0.18 eV (20% of the mean size) in rev-vdW-DF2, 0.33 (37%) in r²SCAN+rVV10, 0.18 (21%) in optB88-vdW and 0.27 (30%) in RPBE. These are too few for a pass.", "A lower arrangement may exist. A fragment that is no step's reactant has seldom had such a start.", "Of 161 random states and tops on covered faces, a search twice as long from another seed found one lower by over 0.1 eV for 29 (18%), by 1.12 eV at most, and only a higher one for 25. It found one for 1 of the 2 that had none.", "In 14 random cases with no spin in the narrower cells, VASP's r²SCAN+rVV10 gave the saddles' heights over their two ends within 0.008 eV of this program's on average (1.0% of their mean size), and 0.04 eV at worst."], "outcome": "On the lowest proposed path DFT couldn't converge this step's saddle, so the barrier is only an estimate, which may be too high or too low. The top is no stationary point: DFT relaxed it with its reacting coordinates held where PET-MAD's path was highest, and with springs on any other bond within the adsorbate that was about to part. Its distances from the slab were held too, as a first relaxation slid away from that point or was otherwise unsound. ", "top_above_the_free_molecule_eV": {"clean": {"rev-vdW-DF2": -2.28, "r²SCAN+rVV10": -2.64, "optB88-vdW": -2.14, "RPBE": -1.43}}, "in_rev-vdW-DF2": {"apart": {"AlH3(N(CH3)3)*": "Al to 3 Rh; H to 1 Rh (×3)"}, "at_the_top": {"bonds_to_the_slab_Å": {"Al1–Rh(l)": [2.34, 2.35, 2.41], "H15–Rh(l)": [1.71], "H16–Rh(l)": [1.73], "H17–Rh(l)": [1.68]}, "own_bonds_Å": {"C2–N6": 1.46, "N6–C7": 1.46, "N6–C11": 1.46, "Al1–H15": 1.78, "Al1–H16": 1.77, "Al1–H17": 1.8}, "bader_charge_e": 0.73, "bader_charges_e": {"Al1": 2.0, "C2": 0.31, "N6": -0.93, "C7": 0.31, "C11": 0.33}, "work_function_eV": {"the_layer_alone": 5.35, "with_it": 4.25}, "wavenumbers_cm-1": "52i 32 60 78 124 131 205 251 255 274 282 305 307 315 339 392 416 422 815 886 908 946 1013 1018 1026 1067 1070 1152 1240 1251 1370 1376 1404 1409 1412 1421 1429 1435 1441 1449 1457 1555 2799 2814 2837 2859 2889 2930 2976 2988 2991", "structure_Å": "Al1 0.00 0.00 3.85; C2 3.26 2.84 5.11; H3 2.20 3.12 5.07; H4 3.72 3.28 6.02; H5 3.77 3.28 4.23; N6 3.40 1.38 5.08; C7 4.80 0.99 5.07; H8 5.33 1.48 4.24; H9 4.88 -0.10 4.95; H10 5.32 1.27 6.02; C11 2.73 0.78 6.23; H12 1.66 1.07 6.23; H13 3.18 1.12 7.19; H14 2.81 -0.31 6.17; H15 -1.49 0.98 3.79; H16 -0.02 -1.76 4.06; H17 1.34 1.21 3.86; Rh(l) 0.17 -1.80 2.34; Rh(l) 1.58 0.83 2.23; Rh(l) -1.22 0.95 2.10"}}, "doubts": ["Some of these results are doubtful; see the notes after them."], "notes_on_the_results": {"doubts": ["In rev-vdW-DF2 1 of 5 starts of AlH3(N(CH3)3)* didn't stay as they were. The lowest of those became AlH(N(CH3)3)* + 2 H*, 0.79 eV below the given state, which may be short-lived.", "On PET-MAD 77 of 112 starts of AlH3(N(CH3)3)* broke up, so it may split as it lands. Its state is only the lowest that stayed whole.", "Another path has a saddle in rev-vdW-DF2, at +2.62 eV from this top."]}, "run_times": ["a search for a fragment's layers with the learned potential PET-MAD (88 atoms): 1,387 s on 16 vCPUs (AMD EPYC).", "anneals by molecular dynamics, and relaxations with a learned potential, and not DFT (80 atoms): 131 s on one shared H100.", "relaxations with a learned potential, and not DFT (80 atoms): 2 s on one shared H100.", "rev-vdW-DF2 relaxation of a slab in our DFT code, 5 runs (80 atoms): 70 to 222 s each on 16 vCPUs (AMD EPYC).", "rev-vdW-DF2 single point on a slab in our DFT code, with a search for lower electronic states, 4 runs (80 to 97 atoms): 17 to 437 s each on 16 vCPUs (AMD EPYC, Intel Xeon).", "a search for a fragment's poses with the learned potential PET-MAD (97 atoms): 935 s on 16 vCPUs (AMD EPYC).", "a search for a step's saddles with the learned potential PET-MAD, 2 runs (97 atoms): 2,274 to 3,310 s each on 16 vCPUs (AMD EPYC, Intel Xeon).", "rev-vdW-DF2 search for a saddle and its ends in our DFT code, with the learned potential PET-MAD choosing the steps, 3 runs (97 atoms): 2,117 to 4,935 s each on 16 vCPUs (AMD EPYC, Intel Xeon).", "r²SCAN+rVV10 single point on a slab in our DFT code, with a search for lower electronic states, 2 runs (80 to 97 atoms): 139 to 242 s each on 16 vCPUs (AMD EPYC, Intel Xeon).", "optB88-vdW single point on a slab in our DFT code, with a search for lower electronic states, 2 runs (80 to 97 atoms): 35 to 51 s each on 16 vCPUs (AMD EPYC).", "RPBE single point on a slab in our DFT code, with a search for lower electronic states, 2 runs (80 to 97 atoms): 33 to 68 s each on 16 vCPUs (AMD EPYC, Intel Xeon).", "rev-vdW-DF2 relaxation of a held top in our DFT code, with the learned potential PET-MAD choosing the steps, 2 runs (97 atoms): 109 to 164 s each on 16 vCPUs (Intel Xeon).", "rev-vdW-DF2 force constants of an adsorbate by finite differences in our DFT code, 3 runs (97 atoms): 408 to 1,416 s each on 16 vCPUs (AMD EPYC, Intel Xeon)."]}